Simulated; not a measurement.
{"formula": "MnFeCuGe2", "space_group": "Pmma", "property": "magnetic ground state among collinear orders", "method": {"name": "r²SCAN", "program": "dft", "known_error": "On metals of V to Ni other than oxides and halides in our tests, it told rightly whether a magnet has a net moment or is an antiferromagnet in 82 of 96, made strong magnets' net moments 14% too large on average, and gave moments to 13 of 22 that have no magnetic order. Its competing phases and elements may have used any of our builds. Put on one zero, their energies agreed within 0.13 meV per atom in nine of ten, but about one magnetic run in fifty ended in another state."}, "notes": ["The moments are spins alone, and a site's is that within a sphere whose radius is about 0.4 of its atom's shortest bond.", "A label such as Ge1 counts that element's sites, in the structure's order.", "Moments that are too large can reverse the polarisation's sign, as they do in iron.", "r²SCAN puts the magnetic metals Cr, Fe and Co too low in energy beside many of their compounds, so one that has been made can seem unstable, most of all where that element is among its competing phases.", "In our tests r²SCAN made most magnetic metals' net moments too large, a few by over half. A weak moment can be several times too large, and even a large one may not be real."], "caution": "Some of these results are doubtful; see the notes after them.", "values": {"magnetic_order": "ferromagnetic", "kind_of_order_is_decided_in_this_method": true, "net_moment_μB_per_formula_unit": 4.79, "magnetisation_T": 0.8, "site_moments_μB": {"Mn": 2.78, "Fe": 2.32, "Ge1": -0.09, "Ge2": -0.12}, "spin_polarisation_at_fermi_level_percent": -13, "list_of_orders": [{"order": "parallel spins", "energy_meV_per_magnetic_atom": 0}, {"order": "spins opposed in none of the Mn–Mn pairs at 2.54 Å, all of the Fe–Fe pairs at 3.40 Å, all of the Mn–Mn pairs at 4.03 Å and none of the Fe–Fe pairs at 5.19 Å", "energy_meV_per_magnetic_atom": 21}, {"order": "spins opposed in none of the Mn–Mn pairs at 2.54 Å, all of the Fe–Fe pairs at 3.40 Å, none of the Mn–Mn pairs at 4.03 Å and none of the Fe–Fe pairs at 5.19 Å", "energy_meV_per_magnetic_atom": 27}, {"order": "spins opposed in all of the Mn–Mn pairs at 2.54 Å, none of the Fe–Fe pairs at 3.40 Å, none of the Mn–Mn pairs at 4.03 Å and all of the Fe–Fe pairs at 5.19 Å", "energy_meV_per_magnetic_atom": 79}, {"order": "Fe opposed to Mn", "energy_meV_per_magnetic_atom": 131}]}, "structure": {"cell": {"a": 5.078, "b": 4.032, "c": 6.786}, "sites": [["Mn", "2a", 0, 0, 0], ["Fe", "2e", 0.25, 0, 0.3333], ["Cu", "2d", 0, 0.5, 0.5], ["Ge", "2e", 0.25, 0, 0.6843], ["Ge", "2f", 0.25, 0.5, 0.1303]], "relaxed_in": "r²SCAN", "starting_structure": "a calculated one, made by putting other elements into a structure from the Materials Project or the Crystallography Open Database and relaxing it with the learned potential PET-OMat"}, "ground_state": {"method": "r²SCAN", "program": "dft", "energy_above_hull_meV_per_atom": 72}, "notes_on_the_results": {"notes": ["By their coarse meshes of k-points, the list's energies can be several meV off.", "The polarisation is averaged over about 0.1 eV, and is negative since it favours the minority spin.", "This is the lowest state found from 19 collinear starts. The list's distances and energies, per Mn or Fe atom, are from rougher runs with fewer k-points, on the structure relaxed from parallel spins. With the two compared states relaxed and with the full k-points, the best other state lies 16.4 meV per Mn or Fe atom higher. The list leaves out further states, from +55 up."]}}